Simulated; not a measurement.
{"formula": "RbAuF4", "space_group": "I4/mcm", "property": "spin–orbit splittings at the band edges", "method": {"name": "r²SCAN with spin–orbit coupling", "program": "dft", "known_error": "In our tests on 11 semiconductors with no atom heavier than tellurium, r²SCAN's split-off energies were typically 5% under the measured ones (in Carrier and Wei, arXiv:cond-mat/0403409), while its gaps are usually too narrow, and its spin splittings have had only one test against measurement (Sakano et al., arXiv:1205.3005)."}, "notes": ["The bands, and so the gap, were made self-consistent with spin–orbit coupling, with no atom moved.", "The crystal has an inversion, which with time reversal keeps every level twofold, so no band's spins are split.", "Coordinates of k are in the reciprocal axes of the conventional cell.", "The remaining notes are on the crystal's structure and ground state.", "In our tests on compounds of Rh, Ir, Pd, Pt or Au with oxygen or a halogen, the gap in r²SCAN was typically 30 to 50% narrower than HSE06's, which may itself be too wide.", "With spin–orbit coupling a gap in r²SCAN is usually too narrow, so it needn't be nearer the real one than the gap without."], "values": {"r²SCAN_gap_without_the_coupling_eV": 3.04, "r²SCAN_gap_with_the_coupling_eV": 2.9, "valence_top_at": "zone-boundary point k = (0.5, 0.5, 0)", "conduction_bottom_at": "zone-boundary point k = (0.5, 0.5, 0)", "valence_spin_splitting_meV": 0, "valence_spin_splitting_coefficient_α_eV_Å": 0, "conduction_spin_splitting_meV": 0, "conduction_spin_splitting_coefficient_α_eV_Å": 0}, "structure": {"cell": {"a": 6.169, "c": 11.95}, "sites": [["Rb", "4a", 0, 0, 0.25], ["Au", "4d", 0, 0.5, 0], ["F", "16l", 0.1577, 0.6577, 0.1135]], "relaxed_in": "r²SCAN", "starting_structure": "a measured one from the Crystallography Open Database"}, "ground_state": {"method": "r²SCAN", "program": "dft", "energy_above_hull_meV_per_atom": 0, "magnetic_order": "none"}, "notes_on_the_results": {"notes": ["Without the coupling, neither edge is a threefold level that lies clear of the other bands, so no split-off energy is given."]}, "run_times": {"this_property": ["r²SCAN+SOC single point with band energies (12 atoms, 36 k-points, with a search for the band edges over many further k-points): 8 s on 16 vCPUs (AMD EPYC)."]}}